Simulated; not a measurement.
{"pair": "Mg–Ga", "atomic_numbers": [12, 31], "series": ["Short-range repulsion between Mg and another atom", "Short-range repulsion between Ga and another atom"], "about": "The energy of two neutral atoms as they're pushed together, over that of the separate atoms in the same method. It sets how an ion scatters and slows in plasma etching, sputtering and implantation. Each value is that of the lowest electronic state found with the nuclei at rest. A real collision can be too fast to stay in that state, and can eject electrons, and in a solid the neighbours change the last few eV.", "method": "All-electron calculations in PySCF, spin-unrestricted, with scalar relativity (spin-free X2C), Gaussian nuclei, density fitting and no spin–orbit coupling. The basis is Dyall's uncontracted all-electron triple-zeta one, to which we added even-tempered diffuse functions, and d and f functions in its gaps. It has no counterpoise correction. Of the functionals, r²SCAN is the main one, and only ωB97M-V has a term for dispersion.", "search": "At each distance r²SCAN searched the spins and the numbers of filled σ, π, δ and φ orbitals, in the like double-zeta basis, with real orbitals and the symmetry C2v. It moved one electron at a time, tried the neighbouring distances' configurations and orbitals, and tried opposite spins on the two atoms. The other methods ranked up to twelve of its configurations within 2 eV of its lowest, in that basis. Its own lowest few and each of theirs were then run in the triple-zeta basis, where each method gives its lowest. They all start from r²SCAN's orbitals, so they can miss a state that it puts higher or lacks, as where Hartree–Fock would part the two spins further, or slide into another of the same symmetry. No solution's stability was tested, so one may be a saddle point, and too high. For each free atom, up to eight within 2 eV were run in every method. A d-block atom was also run from every high-spin filling of its s and d orbitals, and of their hybrids. Under about 100 eV, Hartree–Fock then made a like search of its own for the pair, and gives the lower of its two results. MP2 and CCSD(T) weren't run on that search's states.", "correlated_methods": "CCSD(T) is unrestricted MP2 in the triple-zeta basis, plus the difference between CCSD(T) and MP2 in the double-zeta one, without its highest empty orbitals. For the pair it's the lowest over the configurations that are lowest in r²SCAN, ωB97M-V or MP2. A run with an amplitude over 0.6 has broken down, and isn't counted, for the pair or for an atom. CCSD(T) also needs the same Hartree–Fock determinant in both bases. So under 100 eV it isn't given where a jump in the difference between their MP2 correlation energies suggests otherwise, as at about 0.2% of points. MP2 and CCSD(T) correlate the outer 31 of the 43 electrons, and are given only at distances where a gap still lies between those and the rest. In MP2 tests of four heavy pairs that freeze shallow shells, that raised the repulsion by up to 4% at 20 to 110 eV, and by up to 16% at a few eV.", "formulas": "ZBL, Kr–C and Molière aren't calculations of this pair. They're the general screened Coulomb formulas that simulators of sputtering and implantation use, with the last two on Firsov's screening length, as in SDTrimSP's manual (Mutzke et al., report IPP 2019-02).", "numerical_checks": "A sample of 89 pairs was searched again, about twice as widely. Atoms with open d shells are the hardest to search, and there is one such atom in 39 of those pairs, and two in 14. Of the sample's 1845 distances, the second search was over 0.05 eV lower at 5 (at worst by 0.08 eV, for Mg–La at 2.2 Å, or 4% of its energy of 2.11 eV), and the first at 4 (at worst by 0.12 eV, for Br–Zr at 2 Å, or 7.1% of its energy of -1.67 eV). At 24 test geometries of 12 pairs, a much finer grid, exact integrals on the same density, and dropping fewer nearly dependent functions each moved r²SCAN's repulsion by at most 0.004 eV, and at most 0.7%.", "lab_check": "This sort of pair hasn't been checked against measurements, which we have only for pairs of noble gases. Pairs of noble gases missed our check against 26 curves of 14 pairs, which were fitted to the scattering of fast beams between 1954 and 1974, and mostly come from one review (Leonas, Sov. Phys. Usp. 15, 266 (1973)). At the middles of those curves, from 0.4 to 78 eV, r²SCAN's closest approach is off by a mean 5.4% (the mark was 5%, the signed mean is +3.7% and the worst 13%), CCSD(T)'s by 5.4% and the ZBL formula's by 9.7%. In its changes between pairs, of a mean 0.61 Å, r²SCAN is off by 21% (the mark was a third), with the right sign in 219 of the 222 over 0.1 Å.", "free_atoms_in_r²SCAN": {"Mg": {"spin": 0, "highest_filled_level_eV": -4.82}, "Ga": {"spin": 1, "highest_filled_level_eV": -3.18}}, "energies_eV": [{"distance_Å": 0.2, "r²SCAN": 7113.8, "LDA": 7101.2, "PBE0": 7111.2, "ωB97M-V": 7115.0, "Hartree–Fock": 7115.0, "MP2": 7114.7, "CCSD(T)": 7113.8, "ZBL": 7107.3, "Kr–C": 7218.1, "Molière": 6976.4}, {"distance_Å": 0.25, "r²SCAN": 4517.8, "LDA": 4507.0, "PBE0": 4516.3, "ωB97M-V": 4519.5, "Hartree–Fock": 4522.4, "MP2": 4520.9, "CCSD(T)": 4520.2, "ZBL": 4434.2, "Kr–C": 4560.7, "Molière": 4478.6}, {"distance_Å": 0.3, "r²SCAN": 2955.5, "LDA": 2947.0, "PBE0": 2954.4, "ωB97M-V": 2957.1, "Hartree–Fock": 2959.0, "MP2": 2957.6, "CCSD(T)": 2957.0, "ZBL": 2924.5, "Kr–C": 3047.9, "Molière": 3067.2}, {"distance_Å": 0.35, "r²SCAN": 2003.2, "LDA": 1995.8, "PBE0": 2002.8, "ωB97M-V": 2004.9, "Hartree–Fock": 2008.4, "MP2": 2005.2, "CCSD(T)": 2005.2, "ZBL": 2009.6, "Kr–C": 2118.9, "Molière": 2199.0}, {"distance_Å": 0.4, "r²SCAN": 1399.6, "LDA": 1393.0, "PBE0": 1399.2, "ωB97M-V": 1401.0, "Hartree–Fock": 1404.4, "MP2": 1401.3, "CCSD(T)": 1401.3, "ZBL": 1425.9, "Kr–C": 1517.5, "Molière": 1630.0}, {"distance_Å": 0.45, "r²SCAN": 1005.2, "LDA": 999.5, "PBE0": 1004.7, "ωB97M-V": 1006.4, "Hartree–Fock": 1008.4, "MP2": 1006.6, "CCSD(T)": 1006.4, "ZBL": 1038.3, "Kr–C": 1112.7, "Molière": 1238.2}, {"distance_Å": 0.5, "r²SCAN": 740.8, "LDA": 736.0, "PBE0": 740.3, "ωB97M-V": 742.0, "Hartree–Fock": 743.2, "MP2": 742.1, "CCSD(T)": 741.8, "ZBL": 772.4, "Kr–C": 831.8, "Molière": 958.1}, {"distance_Å": 0.6, "r²SCAN": 434.0, "LDA": 430.3, "PBE0": 433.9, "ωB97M-V": 435.2, "Hartree–Fock": 436.6, "MP2": 435.3, "CCSD(T)": 435.1, "ZBL": 449.7, "Kr–C": 487.2, "Molière": 596.7}, {"distance_Å": 0.7, "r²SCAN": 263.5, "LDA": 260.2, "PBE0": 263.8, "ωB97M-V": 264.7, "Hartree–Fock": 266.8, "MP2": 264.4, "CCSD(T)": 264.8, "ZBL": 275.7, "Kr–C": 299.7, "Molière": 385.1}, {"distance_Å": 0.8, "r²SCAN": 156.8, "LDA": 154.8, "PBE0": 157.2, "ωB97M-V": 158.0, "Hartree–Fock": 158.8, "MP2": 157.2, "CCSD(T)": 157.5, "ZBL": 175.6, "Kr–C": 191.6, "Molière": 254.6}, {"distance_Å": 0.9, "r²SCAN": 95.12, "LDA": 93.78, "PBE0": 95.61, "ωB97M-V": 96.29, "Hartree–Fock": 96.48, "MP2": 95.41, "CCSD(T)": 95.69, "ZBL": 115.2, "Kr–C": 126.1, "Molière": 171.2}, {"distance_Å": 1.0, "r²SCAN": 59.88, "LDA": 58.94, "PBE0": 60.42, "ωB97M-V": 61.02, "Hartree–Fock": 61.03, "MP2": 60.17, "CCSD(T)": 60.43, "ZBL": 77.44, "Kr–C": 85.01, "Molière": 116.7}, {"distance_Å": 1.1, "r²SCAN": 39.28, "LDA": 38.6, "PBE0": 39.83, "ωB97M-V": 40.36, "Hartree–Fock": 40.37, "MP2": 39.59, "CCSD(T)": 39.85, "ZBL": 53.08, "Kr–C": 58.36, "Molière": 80.34}, {"distance_Å": 1.2, "r²SCAN": 26.73, "LDA": 26.22, "PBE0": 27.27, "ωB97M-V": 27.76, "Hartree–Fock": 27.81, "MP2": 27.05, "CCSD(T)": 27.34, "ZBL": 37.02, "Kr–C": 40.65, "Molière": 55.78}, {"distance_Å": 1.3, "r²SCAN": 18.68, "LDA": 18.29, "PBE0": 19.2, "ωB97M-V": 19.67, "Hartree–Fock": 19.78, "MP2": 19.02, "CCSD(T)": 19.32, "ZBL": 26.21, "Kr–C": 28.65, "Molière": 39.0}, {"distance_Å": 1.4, "r²SCAN": 13.25, "LDA": 12.95, "PBE0": 13.76, "ωB97M-V": 14.21, "Hartree–Fock": 14.36, "MP2": 13.6, "CCSD(T)": 13.92, "ZBL": 18.82, "Kr–C": 20.38, "Molière": 27.44}, {"distance_Å": 1.5, "r²SCAN": 9.454, "LDA": 9.212, "PBE0": 9.928, "ωB97M-V": 10.38, "Hartree–Fock": 10.55, "MP2": 9.805, "CCSD(T)": 10.14, "ZBL": 13.69, "Kr–C": 14.61, "Molière": 19.4}, {"distance_Å": 1.6, "r²SCAN": 6.726, "LDA": 6.54, "PBE0": 7.175, "ωB97M-V": 7.636, "Hartree–Fock": 7.775, "MP2": 7.087, "CCSD(T)": 7.414, "ZBL": 10.08, "Kr–C": 10.54, "Molière": 13.78}, {"distance_Å": 1.8, "r²SCAN": 3.32, "LDA": 3.138, "PBE0": 3.731, "ωB97M-V": 4.121, "Hartree–Fock": 4.233, "MP2": 3.721, "CCSD(T)": 3.987, "ZBL": 5.637, "Kr–C": 5.567, "Molière": 7.026}, {"distance_Å": 2.0, "r²SCAN": 1.464, "LDA": 1.067, "PBE0": 1.67, "ωB97M-V": 1.934, "Hartree–Fock": 2.363, "MP2": 1.739, "CCSD(T)": 1.799, "ZBL": 3.274, "Kr–C": 2.985, "Molière": 3.629}, {"distance_Å": 2.2, "r²SCAN": 0.298, "LDA": -0.014, "PBE0": 0.481, "ωB97M-V": 0.753, "Hartree–Fock": 1.259, "MP2": 0.583, "CCSD(T)": 0.624, "ZBL": 1.964, "Kr–C": 1.62, "Molière": 1.893}, {"distance_Å": 2.4, "r²SCAN": -0.277, "LDA": -0.529, "PBE0": -0.116, "ωB97M-V": 0.15, "Hartree–Fock": 0.582, "MP2": 0.019, "CCSD(T)": 0.041, "ZBL": 1.209, "Kr–C": 0.887, "Molière": 0.996}, {"distance_Å": 2.6, "r²SCAN": -0.515, "LDA": -0.727, "PBE0": -0.377, "ωB97M-V": -0.13, "Hartree–Fock": 0.267, "MP2": -0.21, "CCSD(T)": -0.209, "ZBL": 0.76, "Kr–C": 0.489, "Molière": 0.527}], "closest_approach": {"about": "The turning point of a head-on collision with that energy in the centre-of-mass frame, by interpolating each method's energies.", "values": [{"energy_eV": 1, "distance_Å": {"r²SCAN": 2.066, "LDA": 2.009, "PBE0": 2.097, "ωB97M-V": 2.146, "Hartree–Fock": 2.263, "MP2": 2.112, "CCSD(T)": 2.12, "ZBL": 2.481, "Kr–C": 2.36, "Molière": 2.399}, "formulas'_errors_in_%_of_r²SCAN's_distance": {"ZBL": 20.1, "Kr–C": 14.2, "Molière": 16.1}, "of_the_methods_but_Hartree–Fock": {"spread_in_%_of_r²SCAN's_distance": 6.6, "against_ZBL": "all stop the atoms closer together"}}, {"energy_eV": 3, "distance_Å": {"r²SCAN": 1.827, "LDA": 1.811, "PBE0": 1.86, "ωB97M-V": 1.889, "Hartree–Fock": 1.919, "MP2": 1.861, "CCSD(T)": 1.877, "ZBL": 2.033, "Kr–C": 1.998, "Molière": 2.058}, "formulas'_errors_in_%_of_r²SCAN's_distance": {"ZBL": 11.3, "Kr–C": 9.4, "Molière": 12.6}, "of_the_methods_but_Hartree–Fock": {"spread_in_%_of_r²SCAN's_distance": 4.3, "against_ZBL": "all stop the atoms closer together"}}, {"energy_eV": 10, "distance_Å": {"r²SCAN": 1.483, "LDA": 1.476, "PBE0": 1.498, "ωB97M-V": 1.512, "Hartree–Fock": 1.517, "MP2": 1.494, "CCSD(T)": 1.504, "ZBL": 1.603, "Kr–C": 1.616, "Molière": 1.695}, "formulas'_errors_in_%_of_r²SCAN's_distance": {"ZBL": 8.0, "Kr–C": 9.0, "Molière": 14.2}, "of_the_methods_but_Hartree–Fock": {"spread_in_%_of_r²SCAN's_distance": 2.4, "against_ZBL": "all stop the atoms closer together"}}, {"energy_eV": 30, "distance_Å": {"r²SCAN": 1.169, "LDA": 1.164, "PBE0": 1.174, "ωB97M-V": 1.179, "Hartree–Fock": 1.179, "MP2": 1.172, "CCSD(T)": 1.175, "ZBL": 1.26, "Kr–C": 1.287, "Molière": 1.374}, "formulas'_errors_in_%_of_r²SCAN's_distance": {"ZBL": 7.8, "Kr–C": 10.1, "Molière": 17.6}, "of_the_methods_but_Hartree–Fock": {"spread_in_%_of_r²SCAN's_distance": 1.2, "against_ZBL": "all stop the atoms closer together"}}, {"energy_eV": 100, "distance_Å": {"r²SCAN": 0.89, "LDA": 0.887, "PBE0": 0.891, "ωB97M-V": 0.892, "Hartree–Fock": 0.893, "MP2": 0.89, "CCSD(T)": 0.891, "ZBL": 0.935, "Kr–C": 0.958, "Molière": 1.041}, "formulas'_errors_in_%_of_r²SCAN's_distance": {"ZBL": 5.1, "Kr–C": 7.7, "Molière": 17.0}, "of_the_methods_but_Hartree–Fock": {"spread_in_%_of_r²SCAN's_distance": 0.6, "against_ZBL": "all stop the atoms closer together"}}, {"energy_eV": 300, "distance_Å": {"r²SCAN": 0.674, "LDA": 0.672, "PBE0": 0.674, "ωB97M-V": 0.675, "Hartree–Fock": 0.676, "MP2": 0.675, "CCSD(T)": 0.675, "ZBL": 0.682, "Kr–C": 0.7, "Molière": 0.76}, "formulas'_errors_in_%_of_r²SCAN's_distance": {"ZBL": 1.2, "Kr–C": 3.8, "Molière": 12.7}, "of_the_methods_but_Hartree–Fock": {"spread_in_%_of_r²SCAN's_distance": 0.5, "against_ZBL": "all stop the atoms closer together"}}, {"energy_eV": 1000, "distance_Å": {"r²SCAN": 0.4508, "LDA": 0.4499, "PBE0": 0.4507, "ωB97M-V": 0.451, "Hartree–Fock": 0.4513, "MP2": 0.451, "CCSD(T)": 0.451, "ZBL": 0.4562, "Kr–C": 0.468, "Molière": 0.4914}, "formulas'_errors_in_%_of_r²SCAN's_distance": {"ZBL": 1.2, "Kr–C": 3.8, "Molière": 9.0}, "of_the_methods_but_Hartree–Fock": {"spread_in_%_of_r²SCAN's_distance": 0.2, "against_ZBL": "all stop the atoms closer together"}}, {"energy_eV": 3000, "distance_Å": {"r²SCAN": 0.2982, "LDA": 0.2978, "PBE0": 0.2981, "ωB97M-V": 0.2982, "Hartree–Fock": 0.2983, "MP2": 0.2982, "CCSD(T)": 0.2982, "ZBL": 0.2968, "Kr–C": 0.3021, "Molière": 0.3031}, "formulas'_errors_in_%_of_r²SCAN's_distance": {"ZBL": -0.5, "Kr–C": 1.3, "Molière": 1.7}, "of_the_methods_but_Hartree–Fock": {"spread_in_%_of_r²SCAN's_distance": 0.1, "against_ZBL": "all stop the atoms farther apart"}}]}, "momentum_transfer_cross_section": {"about": "The classical scattering integral of 1 − cos θ over the impact area, at that energy in the centre-of-mass frame, by our own quadrature. A calculated curve counts only where it's positive, so the pair's attraction is left out. The nuclear stopping is the energy that the moving atom loses to one at rest, integrated over the impact area, and so is that area times half its loss in a head-on collision. It's for the elements' mean masses, and leaves out electronic stopping.", "values": [{"energy_eV": 100, "area_Å²": {"r²SCAN": 2.93, "LDA": 2.92, "PBE0": 2.94, "ωB97M-V": 2.96, "Hartree–Fock": 2.95, "MP2": 2.94, "CCSD(T)": 2.94, "ZBL": 3.32, "Kr–C": 3.49, "Molière": 4.08}, "formulas'_errors_in_%_of_r²SCAN's_area": {"ZBL": 13.1, "Kr–C": 18.8, "Molière": 38.9}, "nuclear_stopping": {"Mg on Ga": {"energy_in_the_laboratory_eV": 135, "eV_Å²": {"r²SCAN": 152.0, "ZBL": 172.0}}, "Ga on Mg": {"energy_in_the_laboratory_eV": 387, "eV_Å²": {"r²SCAN": 435.0, "ZBL": 492.0}}}}, {"energy_eV": 300, "area_Å²": {"r²SCAN": 1.74, "LDA": 1.73, "PBE0": 1.74, "ωB97M-V": 1.74, "Hartree–Fock": 1.75, "MP2": 1.74, "CCSD(T)": 1.74, "ZBL": 1.83, "Kr–C": 1.93, "Molière": 2.29}, "formulas'_errors_in_%_of_r²SCAN's_area": {"ZBL": 5.4, "Kr–C": 11.1, "Molière": 31.8}, "nuclear_stopping": {"Mg on Ga": {"energy_in_the_laboratory_eV": 405, "eV_Å²": {"r²SCAN": 270.0, "ZBL": 284.0}}, "Ga on Mg": {"energy_in_the_laboratory_eV": 1161, "eV_Å²": {"r²SCAN": 773.0, "ZBL": 815.0}}}}, {"energy_eV": 1000, "area_Å²": {"r²SCAN": 0.842, "LDA": 0.838, "PBE0": 0.841, "ωB97M-V": 0.843, "Hartree–Fock": 0.844, "MP2": 0.843, "CCSD(T)": 0.843, "ZBL": 0.862, "Kr–C": 0.908, "Molière": 1.04}, "formulas'_errors_in_%_of_r²SCAN's_area": {"ZBL": 2.3, "Kr–C": 7.9, "Molière": 23.5}, "nuclear_stopping": {"Mg on Ga": {"energy_in_the_laboratory_eV": 1349, "eV_Å²": {"r²SCAN": 435.0, "ZBL": 446.0}}, "Ga on Mg": {"energy_in_the_laboratory_eV": 3869, "eV_Å²": {"r²SCAN": 1250.0, "ZBL": 1280.0}}}}, {"energy_eV": 3000, "area_Å²": {"r²SCAN": 0.386, "LDA": 0.384, "PBE0": 0.385, "ωB97M-V": 0.386, "Hartree–Fock": 0.386, "MP2": 0.386, "CCSD(T)": 0.386, "ZBL": 0.387, "Kr–C": 0.405, "Molière": 0.428}, "formulas'_errors_in_%_of_r²SCAN's_area": {"ZBL": 0.5, "Kr–C": 5.1, "Molière": 11.1}, "nuclear_stopping": {"Mg on Ga": {"energy_in_the_laboratory_eV": 4046, "eV_Å²": {"r²SCAN": 598.0, "ZBL": 601.0}}, "Ga on Mg": {"energy_in_the_laboratory_eV": 11606, "eV_Å²": {"r²SCAN": 1720.0, "ZBL": 1720.0}}}}]}, "electronic_states": {"about": "In r²SCAN. The screening is the energy as a share of the bare nuclei's repulsion. The spin is the excess of electrons with one spin over those with the other, or 2S. Where S² is well over S(S + 1), the determinant mixes several spin states, and its spin needn't be the true ground state's. Other methods' spins are given where their lowest configuration's differs. A dipole is positive if the second atom's end is. The next configuration's energy is over the lowest's, and is given only where one that was run lies within 1 eV. It has to differ in its numbers of σ, π, δ or φ electrons, or of doubly filled orbitals.", "values": [{"distance_Å": 0.2, "screening": 0.266, "electrons": "19 σ, 20 π, 4 δ", "spin": 1, "S²": 0.75, "highest_filled_level_eV": -3.81, "dipole_D": -0.12, "starts_tried": 9}, {"distance_Å": 0.25, "screening": 0.211, "electrons": "20 σ, 19 π, 4 δ", "spin": 1, "S²": 0.76, "highest_filled_level_eV": -2.87, "dipole_D": -4.74, "spin_in_other_methods": {"Hartree–Fock": 3}, "next_configuration_eV": 0.91, "starts_tried": 15}, {"distance_Å": 0.3, "screening": 0.166, "electrons": "20 σ, 19 π, 4 δ", "spin": 1, "S²": 0.76, "highest_filled_level_eV": -2.97, "dipole_D": -4.04, "starts_tried": 15}, {"distance_Å": 0.35, "screening": 0.131, "electrons": "20 σ, 19 π, 4 δ", "spin": 1, "S²": 0.75, "highest_filled_level_eV": -3.43, "dipole_D": -2.14, "starts_tried": 11}, {"distance_Å": 0.4, "screening": 0.105, "electrons": "20 σ, 19 π, 4 δ", "spin": 1, "S²": 0.75, "highest_filled_level_eV": -4.46, "dipole_D": 0.16, "starts_tried": 7}, {"distance_Å": 0.45, "screening": 0.0844, "electrons": "19 σ, 20 π, 4 δ", "spin": 1, "S²": 0.76, "highest_filled_level_eV": -5.48, "dipole_D": 0.6, "next_configuration_eV": 0.08, "starts_tried": 6}, {"distance_Å": 0.5, "screening": 0.0692, "electrons": "19 σ, 20 π, 4 δ", "spin": 1, "S²": 0.76, "highest_filled_level_eV": -6.35, "dipole_D": 1.08, "starts_tried": 7}, {"distance_Å": 0.6, "screening": 0.0486, "electrons": "19 σ, 20 π, 4 δ", "spin": 1, "S²": 0.76, "highest_filled_level_eV": -6.08, "dipole_D": 1.16, "starts_tried": 9}, {"distance_Å": 0.7, "screening": 0.0344, "electrons": "20 σ, 19 π, 4 δ", "spin": 1, "S²": 1.19, "highest_filled_level_eV": -5.51, "dipole_D": -1.14, "spin_in_other_methods": {"Hartree–Fock": 3, "MP2": 3}, "next_configuration_eV": 0.26, "starts_tried": 12}, {"distance_Å": 0.8, "screening": 0.0234, "electrons": "21 σ, 18 π, 4 δ", "spin": 3, "S²": 3.75, "highest_filled_level_eV": -5.12, "dipole_D": -0.75, "next_configuration_eV": 0.4, "starts_tried": 13}, {"distance_Å": 0.9, "screening": 0.016, "electrons": "21 σ, 18 π, 4 δ", "spin": 3, "S²": 3.75, "highest_filled_level_eV": -5.1, "dipole_D": -0.66, "next_configuration_eV": 0.74, "starts_tried": 11}, {"distance_Å": 1.0, "screening": 0.0112, "electrons": "21 σ, 18 π, 4 δ", "spin": 3, "S²": 3.75, "highest_filled_level_eV": -5.11, "dipole_D": -0.71, "next_configuration_eV": 0.98, "starts_tried": 11}, {"distance_Å": 1.1, "screening": 0.00807, "electrons": "21 σ, 18 π, 4 δ", "spin": 3, "S²": 3.75, "highest_filled_level_eV": -5.13, "dipole_D": -0.8, "starts_tried": 11}, {"distance_Å": 1.2, "screening": 0.00599, "electrons": "21 σ, 18 π, 4 δ", "spin": 3, "S²": 3.75, "highest_filled_level_eV": -5.14, "dipole_D": -0.91, "starts_tried": 11}, {"distance_Å": 1.3, "screening": 0.00453, "electrons": "21 σ, 18 π, 4 δ", "spin": 3, "S²": 3.75, "highest_filled_level_eV": -5.15, "dipole_D": -1.03, "starts_tried": 11}, {"distance_Å": 1.4, "screening": 0.00346, "electrons": "21 σ, 18 π, 4 δ", "spin": 3, "S²": 3.75, "highest_filled_level_eV": -5.02, "dipole_D": -1.17, "starts_tried": 12}, {"distance_Å": 1.5, "screening": 0.00265, "electrons": "21 σ, 18 π, 4 δ", "spin": 3, "S²": 3.75, "highest_filled_level_eV": -4.83, "dipole_D": -1.33, "starts_tried": 12}, {"distance_Å": 1.6, "screening": 0.00201, "electrons": "21 σ, 18 π, 4 δ", "spin": 3, "S²": 3.75, "highest_filled_level_eV": -4.65, "dipole_D": -1.52, "next_configuration_eV": 0.81, "starts_tried": 12}, {"distance_Å": 1.8, "screening": 0.00112, "electrons": "21 σ, 18 π, 4 δ", "spin": 3, "S²": 3.76, "highest_filled_level_eV": -4.34, "dipole_D": -1.87, "spin_in_other_methods": {"LDA": 1, "ωB97M-V": 1, "CCSD(T)": 1}, "next_configuration_eV": 0.32, "starts_tried": 15}, {"distance_Å": 2.0, "screening": 0.000546, "electrons": "22 σ, 17 π, 4 δ", "spin": 1, "S²": 0.79, "highest_filled_level_eV": -4.18, "dipole_D": -0.98, "spin_in_other_methods": {"Hartree–Fock": 3}, "next_configuration_eV": 0.13, "starts_tried": 14}, {"distance_Å": 2.2, "screening": 0.000122, "electrons": "22 σ, 17 π, 4 δ", "spin": 1, "S²": 0.78, "highest_filled_level_eV": -3.9, "dipole_D": -1.18, "next_configuration_eV": 0.53, "starts_tried": 12}, {"distance_Å": 2.4, "screening": -0.000124, "electrons": "22 σ, 17 π, 4 δ", "spin": 1, "S²": 0.77, "highest_filled_level_eV": -3.69, "dipole_D": -1.28, "next_configuration_eV": 0.86, "starts_tried": 12}, {"distance_Å": 2.6, "screening": -0.00025, "electrons": "22 σ, 17 π, 4 δ", "spin": 1, "S²": 0.77, "highest_filled_level_eV": -3.52, "dipole_D": -1.31, "next_configuration_eV": 0.6, "starts_tried": 12}]}, "convergence_with_the_basis": [{"distance_Å": 0.3, "r²SCAN_eV": {"double_zeta": 3000.4, "triple_zeta": 2955.5, "quadruple_zeta": 2952.6}, "triple_over_quadruple_in_%": 0.1}, {"distance_Å": 0.7, "r²SCAN_eV": {"double_zeta": 265.3, "triple_zeta": 263.5, "quadruple_zeta": 263.4}, "triple_over_quadruple_in_%": 0.1}, {"distance_Å": 1.2, "r²SCAN_eV": {"double_zeta": 26.89, "triple_zeta": 26.73, "quadruple_zeta": 26.68}, "triple_over_quadruple_in_%": 0.2}, {"distance_Å": 1.8, "r²SCAN_eV": {"double_zeta": 3.337, "triple_zeta": 3.32, "quadruple_zeta": 3.312}, "triple_over_quadruple_in_%": 0.2}], "against_VASP": {"about": "How close VASP's PAW files can come. These are other runs than those above: r²SCAN without spin and with Fermi smearing of 0.3 eV, for the pair and its atoms, so that both codes treat spin and occupations alike. The values are free energies. VASP had its PBE-made files, a cubic box of 11 Å and the stated cutoff. Its error is against PySCF with all electrons, and includes those of its frozen cores, its overlapping spheres, its cutoff and its box, and that of PySCF's basis. The box's reached 3.5% in tests with Cs, at 3 eV. VASP's error is given as a percentage only where the all-electron repulsion is over 3 eV. A null is a run that didn't converge or finish, as VASP's may not where its spheres overlap far.", "values": [{"distance_Å": 0.8, "all_electrons_eV": 157.2, "VASP_eV": {"Mg and Ga at 400 eV": 49.16, "Mg_pv and Ga_d at 500 eV": 168.8, "Mg_sv_GW and Ga_sv_GW at 900 eV": 187.5}, "error_in_%": {"Mg and Ga at 400 eV": -68.7, "Mg_pv and Ga_d at 500 eV": 7.4, "Mg_sv_GW and Ga_sv_GW at 900 eV": 19.3}}, {"distance_Å": 0.9, "all_electrons_eV": 95.68, "VASP_eV": {"Mg and Ga at 400 eV": 38.8, "Mg_pv and Ga_d at 500 eV": 100.5, "Mg_sv_GW and Ga_sv_GW at 900 eV": 105.3}, "error_in_%": {"Mg and Ga at 400 eV": -59.5, "Mg_pv and Ga_d at 500 eV": 5.1, "Mg_sv_GW and Ga_sv_GW at 900 eV": 10.1}}, {"distance_Å": 1.0, "all_electrons_eV": 60.54, "VASP_eV": {"Mg and Ga at 400 eV": 30.83, "Mg_pv and Ga_d at 500 eV": 61.05, "Mg_sv_GW and Ga_sv_GW at 900 eV": 63.33}, "error_in_%": {"Mg and Ga at 400 eV": -49.1, "Mg_pv and Ga_d at 500 eV": 0.8, "Mg_sv_GW and Ga_sv_GW at 900 eV": 4.6}}, {"distance_Å": 1.1, "all_electrons_eV": 39.98, "VASP_eV": {"Mg and Ga at 400 eV": 24.56, "Mg_pv and Ga_d at 500 eV": 38.91, "Mg_sv_GW and Ga_sv_GW at 900 eV": 40.84}, "error_in_%": {"Mg and Ga at 400 eV": -38.6, "Mg_pv and Ga_d at 500 eV": -2.7, "Mg_sv_GW and Ga_sv_GW at 900 eV": 2.2}}, {"distance_Å": 1.2, "all_electrons_eV": 27.43, "VASP_eV": {"Mg and Ga at 400 eV": 19.5, "Mg_pv and Ga_d at 500 eV": 26.49, "Mg_sv_GW and Ga_sv_GW at 900 eV": 27.74}, "error_in_%": {"Mg and Ga at 400 eV": -28.9, "Mg_pv and Ga_d at 500 eV": -3.4, "Mg_sv_GW and Ga_sv_GW at 900 eV": 1.1}}, {"distance_Å": 1.3, "all_electrons_eV": 19.38, "VASP_eV": {"Mg and Ga at 400 eV": 15.34, "Mg_pv and Ga_d at 500 eV": 19.14, "Mg_sv_GW and Ga_sv_GW at 900 eV": 19.52}, "error_in_%": {"Mg and Ga at 400 eV": -20.8, "Mg_pv and Ga_d at 500 eV": -1.2, "Mg_sv_GW and Ga_sv_GW at 900 eV": 0.7}}, {"distance_Å": 1.4, "all_electrons_eV": 13.92, "VASP_eV": {"Mg and Ga at 400 eV": 11.89, "Mg_pv and Ga_d at 500 eV": 14.21, "Mg_sv_GW and Ga_sv_GW at 900 eV": 14.02}, "error_in_%": {"Mg and Ga at 400 eV": -14.6, "Mg_pv and Ga_d at 500 eV": 2.1, "Mg_sv_GW and Ga_sv_GW at 900 eV": 0.7}}, {"distance_Å": 1.5, "all_electrons_eV": 10.07, "VASP_eV": {"Mg and Ga at 400 eV": 9.042, "Mg_pv and Ga_d at 500 eV": 10.49, "Mg_sv_GW and Ga_sv_GW at 900 eV": 10.14}, "error_in_%": {"Mg and Ga at 400 eV": -10.2, "Mg_pv and Ga_d at 500 eV": 4.2, "Mg_sv_GW and Ga_sv_GW at 900 eV": 0.7}}, {"distance_Å": 1.6, "all_electrons_eV": 7.247, "VASP_eV": {"Mg and Ga at 400 eV": 6.734, "Mg_pv and Ga_d at 500 eV": 7.553, "Mg_sv_GW and Ga_sv_GW at 900 eV": 7.283}, "error_in_%": {"Mg and Ga at 400 eV": -7.1, "Mg_pv and Ga_d at 500 eV": 4.2, "Mg_sv_GW and Ga_sv_GW at 900 eV": 0.5}}, {"distance_Å": 1.8, "all_electrons_eV": 3.553, "VASP_eV": {"Mg and Ga at 400 eV": 3.437, "Mg_pv and Ga_d at 500 eV": 3.639, "Mg_sv_GW and Ga_sv_GW at 900 eV": 3.561}, "error_in_%": {"Mg and Ga at 400 eV": -3.3, "Mg_pv and Ga_d at 500 eV": 2.4, "Mg_sv_GW and Ga_sv_GW at 900 eV": 0.2}}, {"distance_Å": 2.0, "all_electrons_eV": 1.452, "VASP_eV": {"Mg and Ga at 400 eV": 1.442, "Mg_pv and Ga_d at 500 eV": 1.485, "Mg_sv_GW and Ga_sv_GW at 900 eV": 1.46}}]}, "run_times": ["a free atom's levels in PySCF, in r²SCAN and then Hartree–Fock, to choose its frozen core, 2 runs (1 atoms): 2 to 3 s each on 16 vCPUs (AMD EPYC).", "all-electron runs of a free atom in PySCF: a search of its configurations in r²SCAN, and then LDA, PBE0, ωB97M-V, Hartree–Fock, MP2 and CCSD(T), 2 runs (1 atoms): 10 to 21 s each on 16 vCPUs (AMD EPYC).", "all-electron runs of the pair at each distance in PySCF: a search of its configurations in r²SCAN, and then LDA, PBE0, ωB97M-V, Hartree–Fock, MP2 and CCSD(T) (2 atoms): 2,512 s on 16 vCPUs (AMD EPYC).", "a search of the pair's configurations, in all-electron Hartree–Fock in PySCF (2 atoms): 325 s on 16 vCPUs (AMD EPYC).", "all-electron r²SCAN single points without spin in PySCF, of the pair and its atoms (2 atoms): 53 s on 16 vCPUs (AMD EPYC)."]}